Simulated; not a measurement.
{"formula": "ZnGa2Se4", "space_group": "I-4", "property": "an insulator's quasiparticle gap, as photoemission measures it", "method": {"name": "G₀W₀, starting from the crystal as relaxed in r²SCAN", "program": "dft", "settings": {"start": "r²SCAN"}, "as_run": ["G₀W₀ from r²SCAN, by the DFT code, on the structure that r²SCAN relaxed in the DFT code, with the screening's full dependence on frequency and without spin–orbit coupling or phonons."], "by_quantity": ["band gap, least direct gap: G₀W₀ from r²SCAN"], "in_general": "One step of many-body perturbation theory corrects a starting functional's band edges for screened exchange and correlation. Excitons, phonons and spin–orbit coupling, which usually lower absorption edges, are left out. Started from r²SCAN it averaged 0.1 eV above 24 simple solids' measured gaps, and started from HSE06 0.3, scattering by 0.2. From r²SCAN, shallow filled d levels left gaps too narrow, by 1.4 eV in CuCl and 0.5 in ZnO, probably partly because our basis is incomplete. The DFT code calculates the quasiparticle levels. Our own scripts extrapolate them in plane waves and k-points, interpolate the corrections onto the crystal's denser bands, and for heavy atoms may estimate spin–orbit coupling from its effect in r²SCAN."}, "notes": ["G₀W₀ from r²SCAN, by the DFT code, on the structure that r²SCAN relaxed in the DFT code, with the screening's full dependence on frequency and without spin–orbit coupling or phonons."], "structure": {"cell": {"a": 5.569, "c": 10.929}, "sites": [["Zn", "2a", 0, 0, 0], ["Ga", "2b", 0, 0, 0.5], ["Ga", "2c", 0, 0.5, 0.25], ["Se", "8g", 0.2362, 0.257, 0.6322]], "relaxed_in": "r²SCAN", "starting_structure": "a calculated one from the Materials Project"}, "values": {"band_gap_by_G₀W₀_from_r²SCAN_in_eV": 2.9, "least_direct_gap_by_G₀W₀_from_r²SCAN_in_eV": 2.9, "excess_of_the_least_direct_gap_over_the_band_gap_by_G₀W₀_from_r²SCAN_in_eV": 0}, "notes_on_the_results": {"notes": ["Band gap by G₀W₀: 2.90 eV, direct, at Γ.", "In r²SCAN, G₀W₀'s two edge states lie 2.04 eV apart. With bare exact exchange in place of r²SCAN's exchange and correlation they would lie 8.2 eV apart, so screening takes back 5.3 eV. The quasiparticles' weights Z are 0.77 at the top and 0.80 at the bottom.", "Convergence: 32 k-points, with the screening and the empty bands cut off at 100 eV, give an unconverged 2.84 eV. Extrapolating the mesh, from 16 and 32 points, changes that by +0.06 eV. Extrapolating the basis, by runs with harder PAW files and cutoffs of up to 260 eV on a coarser mesh, and by a remainder that is fitted to higher cutoffs in small cells, changes it by 0.00 eV. The numerical error is about ±0.07 eV, mostly from the k-mesh.", "Spin–orbit coupling narrows r²SCAN's gap by 0.13 eV, and with its effect on each edge G₀W₀ would give about 2.77 eV."], "on_the_method": {"caveats": ["The numerical error is about ±0.07 eV, mostly from the k-mesh."], "uncertainty_of_the_calculation": {"band gap": "0.07 eV"}}}, "run_times": {"this_calculation": ["G₀W₀@r²SCAN quasiparticle energies with their ground state, 5 runs (7 atoms): from 5 s (4 k-points, 436 bands, 100 eV screening cutoff) to 21 s (32 k-points, 436 bands, 100 eV screening cutoff) on 4 vCPUs, summing to 72 s.", "G₀W₀@r²SCAN quasiparticle energies with their ground state (7 atoms, 4 k-points, 1,676 bands, 260 eV screening cutoff): 13 s on 16 vCPUs (AMD EPYC).", "r²SCAN single point with band energies (7 atoms, 4×4×4 k-mesh, bands at 4 k-points): 4 s on 4 vCPUs (AMD EPYC).", "r²SCAN+SOC single point with band energies (7 atoms, 4×4×4 k-mesh, with a search for the band edges over many further k-points): 7 s on 16 vCPUs (AMD EPYC).", "Together these used 10 vCPU-minutes."]}}